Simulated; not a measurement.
{"formula": "Y3ZnGa", "space_group": "Cmcm", "property": "relaxed structure and formation energy", "method": {"name": "r²SCAN", "program": "dft", "known_error": "On alloys and other crystals with few anions or none in our tests, it missed measured formation enthalpies by 0.05 eV per atom and volumes by 1.5% on average. Its competing phases and elements may have used any of our builds. Put on one zero, their energies agreed within 0.13 meV per atom in nine of ten, but about one magnetic run in fifty ended in another state."}, "notes": ["A learned potential took the relaxation's first steps, and DFT finished it. No distortion of lower symmetry was looked for, except any that an order of spins or orbitals brings, so the crystal may be unstable against one.", "The hull is built from a list of measured and predicted phases of these elements, in the same method. Most of those were relaxed by a learned potential and then loosely by DFT, which in a few left the potential's cell as it was.", "In our tests the cohesive energies of 22 transition metals missed by 0.4 eV per atom on average, and a compound carries its elements' errors in proportion.", "The states at the Fermi level are averaged over about 0.1 eV.", "A label such as Y1 counts that element's sites, in the structure's order.", "The formation energy is relative to hcp Y (ferromagnetic in r²SCAN, unlike the real metal; the moments lower that metal by about 40 meV per Y atom), hcp Zn and α-Ga.", "Our list of phases has no other structure of this formula, so none was compared."], "caution": "Some of these results are doubtful; see the notes after them.", "structure": {"cell": {"a": 5.04, "b": 19.464, "c": 5.079}, "sites": [["Y", "4c", 0, 0.0672, 0.25], ["Y", "4c", 0, 0.2497, 0.25], ["Y", "4c", 0, 0.432, 0.25], ["Zn", "4c", 0, 0.8429, 0.25], ["Ga", "4c", 0, 0.6598, 0.25]], "relaxed_in": "r²SCAN", "before_relaxation": {"source": "a calculated one from the Alexandria database", "space_group": "Cmcm", "cell": {"a": 5.039, "b": 19.856, "c": 5.034}, "sites": [["Y", "4c", 0, 0.0688, 0.25], ["Y", "4c", 0, 0.2493, 0.25], ["Y", "4c", 0, 0.4299, 0.25], ["Zn", "4c", 0, 0.8408, 0.25], ["Ga", "4c", 0, 0.6611, 0.25]]}}, "values": {"formation_energy_eV_per_atom": -0.432, "energy_above_hull_meV_per_atom": 54, "cohesive_energy_eV_per_atom": 3.77, "band_gap_eV": 0.0, "states_at_fermi_level_per_eV_per_atom": 0.62, "unenhanced_sommerfeld_coefficient_mJ_per_K2_per_mol_of_atoms": 1.46, "density_g_per_cm3": 5.36, "volume_Å3_per_atom": 24.91, "magnetic_order": "antiferromagnetic", "kind_of_order_is_decided_in_this_method": true, "net_moment_μB_per_formula_unit": 0.0, "dimensions_of_bonding": 3, "is_polar": false, "nearest_neighbours_Å": {"Y–Zn": 3.06, "Y–Ga": 3.07}, "neighbours": {"Y1": "2 Zn at 3.08 Å, 2 Ga at 3.10 Å and 9 Y at 3.55 to 3.65 Å", "Y2": "4 Ga (2 at 3.07 and 2 at 3.09 Å), 4 Zn at 3.11 Å and 6 Y (2 at 3.55 and 4 at 3.58 Å)", "Y3": "2 Zn at 3.06 Å, 2 Ga at 3.10 Å and 9 Y at 3.55 to 3.67 Å", "Zn": "8 Y (2 at 3.06, 2 at 3.08 and 4 at 3.11 Å)", "Ga": "8 Y (2 at 3.07, 2 at 3.09 and 4 at 3.10 Å)"}, "shortest_distances_of_other_pairs_Å": {"Zn–Ga": 3.56}, "lowest_mixture_of_other_formulas": [{"formula": "Y3Ga2", "space_group": "I4/mcm", "share_of_atoms": 0.5, "formation_energy_eV_per_atom": -0.653, "structure_is_from": "the Materials Project"}, {"formula": "Y2Zn", "space_group": "Pnma", "share_of_atoms": 0.3, "formation_energy_eV_per_atom": -0.273, "structure_is_from": "OQMD"}, {"formula": "YZn", "space_group": "Pm-3m", "share_of_atoms": 0.2, "formation_energy_eV_per_atom": -0.385, "structure_is_from": "the Materials Project"}], "energy_above_that_mixture_meV_per_atom": 54}, "notes_on_the_results": {"notes": ["Only some starts reach its moments, and DFT often gives such a metal moments that the real one lacks, so this one's may not be real."]}, "run_times": {"relaxation_and_ground_state": ["The learned potential PET-MAD, first guess at the structure, which DFT may not use (10 atoms): 14 s on 4 vCPUs (AMD EPYC).", "r²SCAN single point, 10 runs (10 atoms): from 11 s (128 k-points, light settings) to 30 s (128 k-points, spin-polarised, light settings) on 4 vCPUs (AMD EPYC), summing to 3.7 min.", "r²SCAN single point, 5 runs (20 atoms): from 8 s (80 k-points, light settings) to 41 s (192 k-points, spin-polarised) on 16 vCPUs (AMD EPYC), summing to 2.4 min.", "r²SCAN relaxation, 2 runs: 11 s (10 atoms, 144 k-points, 5 steps) and 64 s (20 atoms, 72 k-points, spin-polarised, 8 steps) on 16 vCPUs (AMD EPYC).", "r²SCAN single point with band energies (20 atoms, 192 k-points, bands at 161 k-points, spin-polarised): 74 s on 16 vCPUs (AMD EPYC).", "Together these used 93 vCPU-minutes."]}}